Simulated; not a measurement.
{"formula": "BaNi4As2", "space_group": "Cmmm", "property": "plasma frequency and Fermi velocity", "method": {"name": "r²SCAN", "program": "The DFT code and BoltzTraP2 26.3.1", "known_error": "In our tests on 28 metals, its plasma frequencies missed the measured ones by 13% in the median and were mostly too high, most of all in the magnets Fe and FeSn, at 1.7 and 2.6 times the measured."}, "notes": ["BoltzTraP2 interpolated the bands from 735 irreducible k-points. The sums over the Fermi surface are at 300 K, without spin–orbit coupling. The plasma frequency is Drude's, unscreened. All electrons are taken to have one mean free path λ, which isn't calculated. Correlations that make electrons heavier are left out.", "These are the figures of the magnetic order that is given, and can change much with that order."], "caution": "The crystal's structure or ground state is in some doubt; see the notes after the results.", "values": {"plasma_frequency_eV": 2.92, "rms_fermi_velocity_1e5_m_per_s": 2.64, "resistivity_times_mean_free_path_1e-16_ohm_m2": 17.2, "lowest_plasma_frequency_eV": 2.0, "highest_plasma_frequency_eV": 3.8, "resistivity_times_mean_free_path_along_best_axis_1e-16_ohm_m2": 10.5, "resistivity_times_mean_free_path_along_worst_axis_1e-16_ohm_m2": 39.8}, "structure": {"cell": {"a": 3.881, "b": 15.963, "c": 3.864}, "sites": [["Ba", "2a", 0, 0, 0], ["Ni", "4i", 0, 0.2988, 0], ["Ni", "4j", 0, 0.2008, 0.5], ["As", "4j", 0, 0.3768, 0.5]], "relaxed_in": "r²SCAN", "starting_structure": "a calculated one from the Alexandria database"}, "ground_state": {"method": "r²SCAN", "program": "dft", "energy_above_hull_meV_per_atom": 67, "magnetic_order": "antiferromagnetic", "kind_of_order_is_decided_in_this_method": false}, "notes_on_the_results": {"notes": ["The plasma frequency is 3.80 eV along a, 2.67 along c and 2.00 along b, with a root mean square of 2.92. On their own k-mesh, these sums have 0.80 states per eV and atom at the Fermi level.", "The resistivity times λ is 10.5 × 10⁻¹⁶ Ω m² along a, 18.6 along c and 39.8 along b, with a harmonic mean of 17.2.", "The remaining notes are on the crystal's structure and ground state.", "Another structure of this formula, one from Alexandria in space group R-3m, lies 9 meV per atom below the crystal.", "The magnetic order is undecided, since the lowest states are too close to rank with confidence. DFT often gives a metal weak moments that the real one lacks, so this one's may not be real."]}, "run_times": {"this_property": ["r²SCAN single point with band energies, 5 runs (7 atoms, 800 k-points, spin-polarised): from 30 s (bands at 290 k-points) to 71 s (bands at 735 k-points) on 16 vCPUs, summing to 3.6 min.", "BoltzTraP2, band interpolation and Boltzmann transport, 3 runs (7 atoms, 14 bands): from 5 s (116 irreducible k-points) to 8 s (735 irreducible k-points) on 4 vCPUs (AMD EPYC), summing to 19 s.", "Together these used 59 vCPU-minutes."]}}